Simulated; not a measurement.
{"series": "Al(C2H5)2* → Al(C2H5)* + C2H5*, on the clean faces of conductors", "what_changes": "the face", "about": "These values are gathered from the members' own records, and the series may have further members that aren't given here. A pair of members is compared in the methods that have both. The methods disagree on it if two put it in opposite orders, each by more than any stated margin, and it's otherwise too close to tell if one is within that margin. Signs are counted likewise. A percentage is null where the mean size is within the margin. Agreement between methods doesn't show that they're right.", "quantities": [{"quantity": "the reaction's energy, in eV", "methods_and_checks": ["Plane-wave PAW DFT. rev-vdW-DF2 made the structures and vibrations, from starts that learned potentials proposed, and r²SCAN+rVV10, optB88-vdW and RPBE are single points on those structures. optB88-vdW is close kin to rev-vdW-DF2, so their agreement shows little, and RPBE has no dispersion, so it binds large fragments too weakly. A star marks what is adsorbed. Each fragment is alone in its cell on a clean face, where a film that grows is crowded and rough. Energies are electronic, with no zero-point energy unless they say so. Against 9 binding energies of H, O and small molecules on Ru, Rh and Ir, derived from measurements, the mean absolute error was 0.33 eV (29% of the mean size) in rev-vdW-DF2, 0.49 (43%) in r²SCAN+rVV10, 0.33 (29%) in optB88-vdW and 0.29 (25%) in RPBE. In rev-vdW-DF2, all of them were too strong. RPBE's error is mostly that of NH₃ and two alkanes, which it binds too weakly or not at all. In rev-vdW-DF2, 7 differences between them of over 0.2 eV (0.61 on average) were 25% off, and 100% had the right sign. So rev-vdW-DF2 missed our pass mark (0.2 eV and 25%, with differences under 50% off and 85% right in sign). Trends between faces are barely tested. No measured case had a halogen, a precursor or a large ligand, or was on Mo or a compound. In all 26 whole reactions that were checked against tabulated enthalpies (of metal halides, carbonyls and RuO₄), all four methods put the way from the gaseous precursor to the film too far uphill, by a mean 1.6 to 1.9 eV a molecule (47% to 57% of the mean size). Their spread doesn't show this error, and how it's shared among the steps is unknown."], "members": [{"member": "Al₃Sc(111)", "rev-vdW-DF2": 0.02, "r²SCAN+rVV10": -0.1, "optB88-vdW": 0.07, "RPBE": 0.06}, {"member": "Al₃Ta(110)", "rev-vdW-DF2": 0.23, "r²SCAN+rVV10": 0.29, "optB88-vdW": 0.23, "RPBE": 0.13}, {"member": "Al₃Ti(110)", "rev-vdW-DF2": 0.03, "r²SCAN+rVV10": 0.05, "optB88-vdW": 0.05, "RPBE": -0.09}, {"member": "CoAl(110)", "rev-vdW-DF2": -0.44, "r²SCAN+rVV10": -0.52, "optB88-vdW": -0.36, "RPBE": -0.45}, {"member": "IrAl(110)", "rev-vdW-DF2": -0.37, "r²SCAN+rVV10": -0.32, "optB88-vdW": -0.38, "RPBE": -0.53}, {"member": "NiAl(100)", "rev-vdW-DF2": -0.82, "r²SCAN+rVV10": -0.79, "optB88-vdW": -0.87, "RPBE": -1.02}, {"member": "NiAl(110)", "rev-vdW-DF2": 0.32, "r²SCAN+rVV10": 0.33, "optB88-vdW": 0.32, "RPBE": 0.27}, {"member": "Ni₂Al₃(10-11)", "rev-vdW-DF2": -0.64, "r²SCAN+rVV10": -0.6, "optB88-vdW": -0.69, "RPBE": -0.8}, {"member": "RhAl(110)", "rev-vdW-DF2": -0.21, "r²SCAN+rVV10": -0.13, "optB88-vdW": -0.22, "RPBE": -0.33}, {"member": "RuAl(100)", "rev-vdW-DF2": 0.24, "r²SCAN+rVV10": 0.53, "optB88-vdW": 0.23, "RPBE": 0.19}, {"member": "RuAl(110)", "rev-vdW-DF2": -0.35, "r²SCAN+rVV10": -0.44, "optB88-vdW": -0.21, "RPBE": -0.24}, {"member": "η₂-CuAl(001)", "rev-vdW-DF2": -0.25, "r²SCAN+rVV10": -0.01, "optB88-vdW": -0.35, "RPBE": -0.43}, {"member": "θ-CuAl₂(001)", "rev-vdW-DF2": -0.19, "r²SCAN+rVV10": -0.1, "optB88-vdW": -0.22, "RPBE": -0.38}, {"member": "θ-CuAl₂(101)", "rev-vdW-DF2": -0.14, "r²SCAN+rVV10": -0.34, "optB88-vdW": -0.02}]}, {"quantity": "the barrier, as the rise from the reactants to the highest of them, the top and the products, in eV", "methods_and_checks": ["Plane-wave PAW DFT. rev-vdW-DF2 made the structures and vibrations, from starts that learned potentials proposed, and r²SCAN+rVV10, optB88-vdW and RPBE are single points on those structures. optB88-vdW is close kin to rev-vdW-DF2, so their agreement shows little, and RPBE has no dispersion, so it binds large fragments too weakly. A star marks what is adsorbed. Each fragment is alone in its cell on a clean face, where a film that grows is crowded and rough. Energies are electronic, with no zero-point energy unless they say so. Against 15 barriers of small molecules on Ru, Rh, Ir and NiAl, derived from measurements (three are those of functionals that match molecular beams, one of them RPBE), the mean absolute error was 0.41 eV (46% of the mean size) in rev-vdW-DF2, 0.50 (55%) in r²SCAN+rVV10, 0.35 (39%) in optB88-vdW and 0.16 (18%) in RPBE. On average rev-vdW-DF2 put the 7 from the gas 0.56 eV (77%) too low, the 5 splittings on the surface 0.29 eV (31%) too low and the 3 recombinations 0.28 eV (22%) too high. In rev-vdW-DF2, 29 differences between them of over 0.2 eV (0.87 on average) were 58% off, and 86% had the right sign. So rev-vdW-DF2 missed our pass mark (0.2 eV and 25%, with differences under 50% off and 85% right in sign). RPBE met it. Trends between faces are barely tested. No measured case had a halogen, a precursor or a large ligand, or was on Mo or a silicide. In all 26 whole reactions that were checked against tabulated enthalpies (of metal halides, carbonyls and RuO₄), all four methods put the way from the gaseous precursor to the film too far uphill, by a mean 1.6 to 1.9 eV a molecule (47% to 57% of the mean size). Their spread doesn't show this error, and how it's shared among the steps is unknown."], "members": [{"member": "Al₃Sc(111)", "rev-vdW-DF2": 0.78, "r²SCAN+rVV10": 0.72, "optB88-vdW": 0.83, "RPBE": 0.93}, {"member": "Al₃Ta(110)", "note": "In DFT a rough band between a minimum of the reactants and one of the products showed no saddle above both, so the top is the highest minimum on it.", "rev-vdW-DF2": 0.23, "r²SCAN+rVV10": 0.29, "optB88-vdW": 0.23, "RPBE": 0.13}, {"member": "Al₃Ti(110)", "note": "On the lowest proposed path DFT found no saddle, and its start relaxed straight to the products.", "rev-vdW-DF2": 0.03, "r²SCAN+rVV10": 0.05, "optB88-vdW": 0.05, "RPBE": 0.09}, {"member": "CoAl(110)", "rev-vdW-DF2": 0.01, "r²SCAN+rVV10": 0.02, "optB88-vdW": 0.02, "RPBE": 0.03}, {"member": "IrAl(110)", "rev-vdW-DF2": 0.36, "r²SCAN+rVV10": 0.45, "optB88-vdW": 0.34, "RPBE": 0.3}, {"member": "NiAl(100)", "note": "The Al–C distance is already 2.58 Å in the minimum before this saddle, which is past what counts as a bond.", "rev-vdW-DF2": 0.1, "r²SCAN+rVV10": 0.21, "optB88-vdW": 0.07, "RPBE": 0.09}, {"member": "NiAl(110)", "note": "On a rigid slab the saddle has no imaginary mode, so its lowest one is left out of the rates.", "rev-vdW-DF2": 0.43, "r²SCAN+rVV10": 0.35, "optB88-vdW": 0.47, "RPBE": 0.61}, {"member": "Ni₂Al₃(10-11)", "note": "On a rigid slab the saddle has no imaginary mode, so its lowest one is left out of the rates.", "rev-vdW-DF2": 0.02, "r²SCAN+rVV10": 0.07, "optB88-vdW": 0.0, "RPBE": 0.0}, {"member": "RhAl(110)", "r²SCAN+rVV10": 0.22, "optB88-vdW": 0.16, "RPBE": 0.22}, {"member": "RuAl(100)", "rev-vdW-DF2": 0.5, "r²SCAN+rVV10": 0.82, "optB88-vdW": 0.45, "RPBE": 0.63}, {"member": "RuAl(110)", "rev-vdW-DF2": 0.0, "r²SCAN+rVV10": 0.02, "optB88-vdW": 0.01, "RPBE": 0.03}, {"member": "η₂-CuAl(001)", "rev-vdW-DF2": 0.32, "r²SCAN+rVV10": 0.45, "optB88-vdW": 0.26, "RPBE": 0.31}, {"member": "θ-CuAl₂(001)", "rev-vdW-DF2": 0.08, "r²SCAN+rVV10": 0.15, "optB88-vdW": 0.06, "RPBE": 0.04}, {"member": "θ-CuAl₂(101)", "rev-vdW-DF2": 0.4, "r²SCAN+rVV10": 0.22, "optB88-vdW": 0.47, "RPBE": 0.55}]}]}